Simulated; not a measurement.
{"formula": "Hg4MnTe5", "space_group": "I-4", "property": "band gap", "method": {"name": "HSE06, without phonons or spin–orbit coupling", "program": "dft", "known_error": "In our tests on eight chalcogenides of divalent manganese, HSE06 missed the measured gap by 0.3 eV on average, and was about 1 eV too narrow in the one oxide."}, "notes": ["Whether the gap is direct is judged in the zone of the magnetic cell, which is twice as large as the crystal's primitive cell and folds its bands.", "Spin–orbit coupling, which is left out, may narrow this gap.", "In our tests on 257 tellurides, it took 0.2 eV off the gap in the median, and up to 0.6.", "HSE06 can hold up moments and open a false gap in a compound that is really a metal, as many with one d electron or a mixed valence are.", "HSE06 with spin–orbit coupling isn't set up here for magnets.", "The remaining notes are on the crystal's structure and ground state.", "The ground state's band edges weren't searched for again with spin–orbit coupling, so its gap with that may be too wide. The ground state's two gaps alone don't show whether spin–orbit coupling has inverted the bands.", "r²SCAN+rVV10 can choose the wrong magnetic order, or give one to a crystal that really has none."], "caution": "The crystal's structure or ground state is in some doubt; see the notes after the results.", "structure": {"cell": {"a": 10.235, "c": 6.471}, "sites": [["Hg", "8g", 0.0994, 0.2975, 0.5013], ["Mn", "2a", 0, 0, 0], ["Te", "2c", 0, 0.5, 0.25], ["Te", "8g", 0.0969, 0.8056, 0.7599]], "relaxed_in": "r²SCAN+rVV10", "starting_structure": "a calculated one, made by putting other elements into a structure from the Materials Project or the Crystallography Open Database and relaxing it with the learned potential PET-OMat"}, "values": {"band_gap_eV": 0.69, "gap_type": "direct", "least_direct_gap_eV": 0.69, "band_gap_with_spin_orbit_eV": null}, "ground_state": {"method": "r²SCAN+rVV10", "program": "dft", "energy_above_hull_meV_per_atom": 9, "band_gap_eV": 0.27, "band_gap_with_spin_orbit_eV": 0.08, "magnetic_order": "antiferromagnetic"}, "notes_on_the_results": {"notes": ["The remaining notes are on the crystal's structure and ground state.", "Calculated moments can open a gap as narrow as this crystal's in one that is really a metal, as r²SCAN's do in TaSe₂, though a real gap may also be wider."]}, "run_times": {"this_property": ["HSE06 single point with band energies, 3 runs (20 atoms, 12 k-points, spin-polarised): from 53 s (bands at 1 k-point) to 97 s (bands at 3 k-points) on 32 vCPUs (Intel Xeon), summing to 3.7 min.", "PBEsol+U single point, 2 runs (20 atoms, 4 k-points, spin-polarised): 17 to 20 s each on 4 vCPUs (Intel Xeon).", "PBEsol+U search for the lowest filling of the orbitals (20 atoms, 4 k-points, spin-polarised, light settings): 85 s on 4 vCPUs (Intel Xeon).", "Together these used 2.1 vCPU-hours."]}}